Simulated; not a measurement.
{"formula": "RhPt2Zn4", "space_group": "I4/mmm", "property": "electric field gradients and quadrupole couplings", "method": {"name": "r²SCAN", "program": "dft", "known_error": "These runs use's own PAW data, which differ from the ground state's."}, "notes": ["The gradients are for atoms at rest. Vzz is the tensor's principal value of largest size. A coupling is the size of eQVzz/h, for the isotope's tabulated quadrupole moment Q (Stone, IAEA, INDC(NDS)-0833, 2021).", "Spin–orbit coupling is left out, which can move the gradients at and beside Pt. In our tests it moved some heavy elements' by next to nothing, and Bi's in Bi₂Se₃ by over half.", "We haven't compared a gradient at Pt with measurement, so the known error doesn't cover it."], "caution": "Some of these results are doubtful; see the notes after them.", "values": {"sites": {"Rh": {"Vzz_1e21_V_per_m2": 4.35, "asymmetry": 0.0}, "Pt": {"Vzz_1e21_V_per_m2": -21.9, "asymmetry": 0.67, "Vzz_axis": "at right angles to c"}, "Zn": {"Vzz_1e21_V_per_m2": 8.14, "asymmetry": 0.27, "isotope": "67Zn", "quadrupole_coupling_size_MHz": 24.0, "highest_NQR_line_MHz": 7.1}}}, "structure": {"cell": {"a": 5.833, "c": 6.265}, "sites": [["Rh", "2a", 0, 0, 0], ["Pt", "4c", 0, 0.5, 0], ["Zn", "8f", 0.25, 0.25, 0.25]], "relaxed_in": "r²SCAN", "starting_structure": "a calculated one from the Alexandria database"}, "ground_state": {"method": "r²SCAN", "program": "dft", "energy_above_hull_meV_per_atom": 35, "magnetic_order": "none"}, "notes_on_the_results": {"notes": ["By Löwdin's projections in the DFT code, Pt's d orbitals hold 9.38 electrons, and dxy + dx²−y² − (dxz + dyz)/2 − dz² is +0.09, with z along the axis of Vzz. These counts move charge from anions to cations, so they compare only between sites with like neighbours, and to about 0.03 electron. A positive imbalance makes Vzz more positive, but uneven p orbitals, which aren't counted, often outweigh it.", "The gradient at Pt is what is left of large parts that cancel.", "At Rh and Zn, a coarser mesh of k-points may change the gradient by up to a quarter, or by 0.04 × 10²¹ V/m² where it is small."]}, "run_times": {"this_property": ["r²SCAN single point with electric field gradients (7 atoms, 16×16×16 k-mesh): 68 s on 4 vCPUs (Intel Xeon).", "r²SCAN single point with electric field gradients on a coarser k-mesh as a check (7 atoms, 12×12×12 k-mesh): 9 s on 4 vCPUs (AMD EPYC).", "r²SCAN single point (7 atoms, 864 k-points): 19 s on 4 vCPUs (AMD EPYC).", "Together these used 6.4 vCPU-minutes."]}}